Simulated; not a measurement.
{"formula": "YZrPd6", "space_group": "P4/mmm", "property": "plasma frequency and Fermi velocity", "method": {"name": "r²SCAN", "program": "The DFT code and BoltzTraP2 26.3.1", "known_error": "In our tests on 28 metals, its plasma frequencies missed the measured ones by 13% in the median and were mostly too high, most of all in the magnets Fe and FeSn, at 1.7 and 2.6 times the measured."}, "notes": ["BoltzTraP2 interpolated the bands from 160 irreducible k-points. The sums over the Fermi surface are at 300 K, without spin–orbit coupling. The plasma frequency is Drude's, unscreened. All electrons are taken to have one mean free path λ, which isn't calculated. Correlations that make electrons heavier are left out."], "structure": {"cell": {"a": 4.041, "c": 8.101}, "sites": [["Y", "1a", 0, 0, 0], ["Zr", "1b", 0, 0, 0.5], ["Pd", "1c", 0.5, 0.5, 0], ["Pd", "1d", 0.5, 0.5, 0.5], ["Pd", "4i", 0, 0.5, 0.2596]], "relaxed_in": "r²SCAN", "starting_structure": "a calculated one from the Alexandria database"}, "values": {"plasma_frequency_eV": 4.1, "rms_fermi_velocity_1e5_m_per_s": 7.6, "resistivity_times_mean_free_path_1e-16_ohm_m2": 23.6, "lowest_plasma_frequency_eV": 4.09, "highest_plasma_frequency_eV": 4.14, "resistivity_times_mean_free_path_along_best_axis_1e-16_ohm_m2": 22.9, "resistivity_times_mean_free_path_along_worst_axis_1e-16_ohm_m2": 25.0}, "ground_state": {"method": "r²SCAN", "program": "dft", "energy_above_hull_meV_per_atom": 0, "magnetic_order": "none"}, "notes_on_the_results": {"notes": ["The plasma frequency is 4.09 eV in the ab plane and 4.14 along c, with a root mean square of 4.10. On their own k-mesh, these sums have 0.18 states per eV and atom at the Fermi level.", "The resistivity times λ is 22.9 × 10⁻¹⁶ Ω m² in the ab plane and 25.0 along c, with a harmonic mean of 23.6."]}, "run_times": {"this_property": ["r²SCAN single point with band energies, 2 runs (8 atoms, 384 k-points): 19 s (bands at 65 k-points) and 21 s (bands at 160 k-points) on 4 vCPUs (AMD EPYC).", "r²SCAN single point with band energies (8 atoms, 384 k-points, bands at 320 k-points): 15 s on 16 vCPUs (AMD EPYC).", "BoltzTraP2, band interpolation and Boltzmann transport, 2 runs (8 atoms, 5 bands): 12 s (65 irreducible k-points) and 15 s (160 irreducible k-points) on 4 vCPUs (AMD EPYC).", "Together these used 8.5 vCPU-minutes."]}}